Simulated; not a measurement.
{"step": "BHCl2* → BHCl* + Cl*", "face": "W(110)", "about": "Part of a network of reactions for the thermal atomic layer deposition of W on itself. The slab was cut from the crystal at rev-vdW-DF2's lattice (a = 3.172 Å), and is 6.7 Å thick, with its lowest 50% of atoms held. In rev-vdW-DF2's tests of this slab with Cl, CO and an adatom, a finer k-mesh than the energies' moved an energy of adsorption by up to 0.04 eV (2.1%), a wider cell (where the site was the same) by 0.010 eV (0.5%), and more held layers by 0.02 eV (0.8%), where the percentages are of those energies' mean size.", "method": "Plane-wave PAW DFT in our DFT code. rev-vdW-DF2 made the structures and vibrations, from starts that learned potentials proposed, and r²SCAN+rVV10, optB88-vdW and RPBE are single points on those structures. optB88-vdW is close kin to rev-vdW-DF2, so their agreement shows little, and RPBE has no dispersion, so it binds large fragments too weakly. A star marks what is adsorbed. Each fragment is alone in its cell on a clean face, where a film that grows is crowded and rough. Energies are electronic, with no zero-point energy unless they say so. The slab is W64, with its lowest 32 atoms held, in a cell of 1.14 nm² by 22.5 Å, with a dipole correction. Its k-mesh is 3×3 for structures and 3×3 for energies, which are extrapolated from a Gaussian smearing of 0.2 eV. Each energy had a search for lower electronic states. rev-vdW-DF2's also tested for a magnet, and the other methods have spin only where it found one. Wavenumbers are with the slab held still, so by the reduced mass the stretch of a bond to one of its atoms is too low, by up to about half where that atom is much the lighter. Reactants and products are each at their lowest found, and apart, from runs that aren't among those timed here. Free molecules and solids were relaxed in rev-vdW-DF2 too, in cells and meshes of their own, and each method has one cutoff for them and the slab. Atoms count as bonded within 1.22 times the sum of their covalent radii plus 0.1 Å, and hollows of different stacking aren't told apart.", "search": "The learned potential PET-MAD began 18 scans and 40 guesses with the bonds half made, and refined the lowest, which it also tried at 24 other places. Another learned potential climbed from 32 copies of the lowest tops. DFT tried 3 of the lowest paths, and a lower one may exist. Moves between sites and conformers are taken to be faster than the step. One calculator jumped between all these structures, which is the likely cause of any warning on its trajectory's energy.", "known_errors": ["Against 15 barriers of small molecules on Ru, Rh, Ir and NiAl, derived from measurements (three are those of functionals that match molecular beams, one of them RPBE), the mean absolute error was 0.41 eV (46% of the mean size) in rev-vdW-DF2, 0.50 (55%) in r²SCAN+rVV10, 0.35 (39%) in optB88-vdW and 0.16 (18%) in RPBE. On average rev-vdW-DF2 put the 7 from the gas 0.56 eV (77%) too low, the 5 splittings on the surface 0.29 eV (31%) too low and the 3 recombinations 0.28 eV (22%) too high. In rev-vdW-DF2, 29 differences between them of over 0.2 eV (0.87 on average) were 58% off, and 86% had the right sign. So rev-vdW-DF2 missed our pass mark (0.2 eV and 25%, with differences under 50% off and 85% right in sign). RPBE met it. Trends between faces are barely tested. No measured case had a halogen, a precursor or a large ligand, or was on Mo or a silicide.", "A random 162 steps were searched again on PET-MAD alone, about three times as hard and from another seed. In rev-vdW-DF2 its top was over 0.1 eV lower (about 14% of a typical barrier) in 24, and that much higher in 11. Only 10 of the lower ones were converged saddles that lead to the products, and those were at most 0.5 eV lower.", "As a test of the program alone, VASP made r²SCAN+rVV10 single points on the same structures for 1099 steps of smaller fragments without spin. Its barriers differed from our DFT code's by a mean 0.004 eV (0.6% of their mean size), and by at most 0.03."], "outcome": "The top is a saddle that was converged on DFT's forces, with a negative curvature along its mode. DFT relaxations from its two sides gave the structures before and after it. Those could stop at 0.05 eV/Å, so either may be a shelf and no true minimum.", "top_above_the_reactants_eV": {"rev-vdW-DF2": 0.08, "r²SCAN+rVV10": 0.06, "optB88-vdW": 0.09, "RPBE": 0.11, "range": "0.05 eV, of values near zero (0.03 eV without RPBE)"}, "top_above_the_free_molecule_eV": {"rev-vdW-DF2": -2.39, "r²SCAN+rVV10": -2.73, "optB88-vdW": -2.25, "RPBE": -1.39, "range": "1.34 eV, 61% of their mean size (0.48 eV without RPBE)", "signs": "agree"}, "reaction_energy_eV": {"rev-vdW-DF2": -0.88, "r²SCAN+rVV10": -1.04, "optB88-vdW": -0.85, "RPBE": -0.89, "range": "0.19 eV, 21% of their mean size (0.19 eV without RPBE)", "signs": "agree"}, "rates": {"about": "By transition-state theory, at kT/h over the highest in free energy of the top and the two sides, with no tunnelling, diffusion or count of equivalent paths. Where two fragments meet, a constant is per site, and is to be multiplied by both coverages. The adsorbate's atoms vibrate harmonically on a rigid slab, with imaginary modes and those under 50 cm⁻¹ raised to that, which understates the entropy of what is loosely bound.", "°C": [200, 300, 400], "forward": {"rev-vdW-DF2_zero_point_change_to_the_top_eV": -0.03, "rev-vdW-DF2_prefactor_over_the_top_at_300_°C_per_s": "9.5e+12", "log10_rate_constant_per_s": {"rev-vdW-DF2": [12.3, 12.5, 12.6], "r²SCAN+rVV10": [12.6, 12.7, 12.7], "optB88-vdW": [12.2, 12.4, 12.5], "RPBE": [12.1, 12.3, 12.4], "range": [0.5, 0.4, 0.3], "range_without_RPBE": [0.4, 0.3, 0.2]}}, "backward": {"rev-vdW-DF2_zero_point_change_to_the_top_eV": 0.0, "rev-vdW-DF2_prefactor_over_the_top_at_300_°C_per_s": "1.7e+12", "log10_rate_constant_per_s": {"rev-vdW-DF2": [2.0, 3.8, 5.0], "r²SCAN+rVV10": [0.5, 2.5, 4.0], "optB88-vdW": [2.2, 3.9, 5.2], "RPBE": [1.6, 3.5, 4.8], "range": [1.7, 1.4, 1.2], "range_without_RPBE": [1.7, 1.4, 1.2]}}, "from_the_gas": {"about": "Of an ideal gas that is trapped at every collision, and then either leaves or takes this step, on 15 sites a nm².", "collisions_per_site_and_s_at_10_Pa": [8900.0, 8100.0, 7400.0], "log10_chance_per_collision": {"rev-vdW-DF2": [0.0, 0.0, 0.0], "r²SCAN+rVV10": [0.0, 0.0, 0.0], "optB88-vdW": [0.0, 0.0, 0.0], "RPBE": [0.0, 0.0, 0.0], "range": [0.0, 0.0, 0.0], "range_without_RPBE": [0.0, 0.0, 0.0]}}}, "in_rev-vdW-DF2": {"apart": {"BHCl2*": "Cl to 1 W (×2); B to 3 W; H to 1 W", "BHCl*": "B to 4 W; H to 1 W; Cl to 1 W", "Cl*": "Cl to 3 W"}, "along_the_path": {"before": {"eV_against_the_top_on_the_structures_mesh": -0.07, "parting_B2–Cl4_Å": 1.9, "bonded": "Cl to 1 W (×2); B to 3 W; H to 1 W"}, "top": {"eV_against_the_top_on_the_structures_mesh": 0.0, "parting_B2–Cl4_Å": 2.19, "bonded": "Cl to 1 W; B to 3 W; H to 1 W; Cl to 2 W"}, "after": {"eV_against_the_top_on_the_structures_mesh": -0.61, "parting_B2–Cl4_Å": 3.27, "bonded": "B to 3 W; H to 1 W; Cl to 3 W"}}, "at_the_top": {"bonds_to_the_slab_Å": {"Cl1–W(s)": [2.82], "B2–W(s)": [2.26, 2.33, 2.58], "H3–W(s)": [1.94], "Cl4–W(s)": [2.55, 2.69]}, "own_bonds_Å": {"Cl1–B2": 1.82, "B2–H3": 1.29, "B2–Cl4": 2.19}, "bader_charge_e": -0.96, "bader_charges_e": {"Cl1": -0.64, "B2": 0.73, "H3": -0.5, "Cl4": -0.54}, "work_function_eV": {"clean": 5.02, "with_it": 4.83}, "d_band_centre_of_the_bonded_atoms_when_clean_eV": 0.0, "largest_move_of_a_slab_atom_Å": 0.08, "wavenumbers_cm-1": "162i 78 92 117 141 223 267 412 703 744 1283 1903", "structure_Å": "Cl1 0.00 0.00 2.87; B2 0.97 -0.99 1.70; H3 0.88 -2.26 1.92; Cl4 3.09 -0.96 2.25; W(s) -0.19 0.19 0.06; W(s) 2.56 0.20 0.05; W(s) 0.72 -2.46 0.00; W(s) 3.54 -2.42 0.05"}}, "notes": ["No barrier was sought between the gas and its adsorbed state."], "run_times": ["a search for a fragment's poses with the learned potential PET-MAD (68 atoms): 303 s on 16 vCPUs (Intel Xeon).", "a search for a step's saddles with the learned potential PET-MAD (68 atoms): 1,057 s on 16 vCPUs (Intel Xeon).", "rev-vdW-DF2 search for a saddle and its ends in our DFT code, with the learned potential PET-MAD choosing the steps (68 atoms): 3,510 s on 16 vCPUs (Intel Xeon).", "rev-vdW-DF2 relaxation of a slab in our DFT code (64 atoms): 78 s on 16 vCPUs (Intel Xeon).", "rev-vdW-DF2 single point on a slab in our DFT code, with a search for lower electronic states, 3 runs (64 to 68 atoms): 35 to 344 s each on 16 vCPUs (AMD EPYC).", "r²SCAN+rVV10 single point on a slab in our DFT code, with a search for lower electronic states, 2 runs (64 to 68 atoms): 144 to 196 s each on 16 vCPUs (AMD EPYC, Intel Xeon).", "optB88-vdW single point on a slab in our DFT code, with a search for lower electronic states, 2 runs (64 to 68 atoms): 54 to 75 s each on 16 vCPUs (AMD EPYC).", "RPBE single point on a slab in our DFT code, with a search for lower electronic states, 2 runs (64 to 68 atoms): 36 to 109 s each on 16 vCPUs (AMD EPYC, Intel Xeon).", "searches for saddles and their ends with a learned potential, and not DFT (68 atoms): 15 s on one shared H100.", "rev-vdW-DF2 force constants of an adsorbate by finite differences in our DFT code (68 atoms): 1,366 s on 16 vCPUs (AMD EPYC)."]}